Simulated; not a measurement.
{"material": "amorphous SiO₂/largely crystalline HfO₂ with an oxide layer of 50% Ce and 50% Gd, at 10.9×10¹⁴ cations/cm²", "family": "thinner and thicker dipole layers between amorphous silica and largely crystalline hafnia", "design": {"dopant": "Ce", "codopant": "Gd", "share": 50, "cations": 12}, "added_cations_1e14_per_cm2": {"Ce": 5.44, "Gd": 5.44}, "method": "Learned potentials made this structure. NEP89 quenched the two films, and PET-MAD relaxed them, and then, with every mass set to 25 u, melted the middle of the stack at 5000 K, held it at 3200 K for 4.5 ps, cooled it to 1400 K in 9 ps and then to 100 K, and relaxed it. r²SCAN in VASP at 420 eV (PAW, Γ point, dipole correction) then relaxed it for up to 12 steps, towards 0.12 eV/Å. Atoms tagged 0 stayed where the potentials put them, and those tagged 2 moved as one body. A threshold shift is the vacuum step of a blank, which is the same stack with a layer of HfO₂, less this stack's. The learned potential is poor for open 4f shells, so it melted Y in place of Gd, and only the DFT relaxation tells the two apart. There Gd is trivalent, with its 4f electrons held in the core, so their levels are left out of the gap. Our DFT code has no PAW file of Eu, Gd or Yb with 4f in the core, so VASP calculated these cells. The undoped ones are our DFT code's. The blank's layer has as many cations as this one. What HSE06 adds to the blank is taken from a blank with eight. No cell was tested for whether bonds still join the silica to the hafnia.", "check_against_measurements": "At this dose the method failed its check. With La, Al and Y, mean shifts from the blank were 0.37 V off, where predicting no shift gives 0.29, though the three came out in the measured order. From the stack with no layer, which wasn't the check's zero, they were 0.20 V off. The measured values were interpolated or scaled from other doses, and the other elements and quantities are unchecked at this one. No measured shift was compared for Ce. Measured with Gd alone, in other stacks: about −0.35 V from a cap of unknown dose, though +0.11 V without the gate's silicon overlayer (Caraveo-Frescas et al., Applied Physics Letters, 2012).", "limits": "There is no silicon channel, gate metal or fixed charge, and the layer was put at the interface by hand. The potentials have no explicit long-range electrostatics. PET-MAD's energies favour large dipoles more than r²SCAN's do, so it probably exaggerates differences between layers. The slab's free faces can set its gap. The melt's height is fixed by an assumed volume for each oxide, which the added thickness mostly repeats.", "note": "This is one small glass. Its step scatters from glass to glass by 0.6 to 1.2 V, depending on the layer, so only the mean of many is a prediction. A state's shares are of its weight inside VASP's PAW spheres, and another division would give other shares.", "zero_of_the_shifts": "The blank only adds HfO₂ to HfO₂, which should shift nothing, yet its vacuum step lies 0.41 ± 0.05 V from that of the stack with no layer, for an unknown cause. So the zero of these shifts is unsure by about that much, and those from the blank were mostly more negative than the measured ones.", "threshold_shift_of_all_cells_V": {"mean": -0.702, "standard_error": 0.07, "cells": 125, "mean_from_the_stack_with_no_layer": -0.285}, "r2SCAN": {"vacuum_step_hafnia_less_silica_eV": -0.694, "slab_gap_eV": 1.335, "highest_filled_state_shares": {"O": 0.94, "Si": 0.0, "Hf": 0.05, "Ce": 0.0, "Gd": 0.01}, "lowest_empty_state_shares": {"O": 0.01, "Si": 0.0, "Hf": 0.0, "Ce": 0.99, "Gd": 0.0}, "threshold_shift_V": -1.289, "largest_force_left_eV_per_angstrom": 0.267, "dopants": {"Ce": {"effective_coordination_number": 5.08, "oxygen_bond_angstrom": 2.245, "share_of_its_oxygens_on_Si": 0.56, "share_of_its_oxygens_on_Hf": 0.22}, "Gd": {"effective_coordination_number": 5.42, "oxygen_bond_angstrom": 2.302, "share_of_its_oxygens_on_Si": 0.52, "share_of_its_oxygens_on_Hf": 0.32}}, "Si_O_Si_bridges": 37, "oxygens_on_one_Si": 22, "O_O_bonds": 0}, "structure_from_the_learned_potentials": {"cell_angstrom": [10.5, 10.5, 31.0], "elements": "O Si O O O O O O O O O O O Si Si Si O O Si Si O O O O Si Si O Si Si O Si O Si O O O O Si O Si Si O O O Si O O O O O Si O O O O O O O Si O Si O Si O O Si Si Si Si O O O Hf O O Hf Hf O O O O O O O O O O O O Hf O O O Hf O Hf O O O O O O Hf O Hf O O Hf Hf Hf O O Hf O O O Hf Hf O O O O Hf O Hf Hf O Hf O Hf O Hf O O Hf Hf O O O Hf O O O Hf Ce O O O O Ce O O Ce O Gd O O O O O O O O Ce Ce Ce Gd O Gd O O O Gd Gd O Gd O", "tags": "011001110001000011001101111100011001001110000010100101100001111000110011111211222221112122211112112122211122112122221122112121221122211222111212111111111111111111111111111111111", "positions_angstrom": [[9.02, 7.674, 6.162], [9.27, 9.695, 14.188], [5.901, 6.096, 10.577], [6.569, 7.898, 8.772], [5.704, 0.952, 7.814], [1.657, 0.976, 19.707], [6.743, 7.806, 15.451], [2.492, 1.644, 10.027], [7.184, 9.766, 6.224], [5.627, 4.313, 5.596], [6.888, 3.154, 7.481], [1.362, 0.93, 16.23], [9.786, 10.264, 6.122], [10.114, 6.482, 6.5], [3.222, 9.884, 6.442], [6.782, 3.162, 5.852], [4.024, 6.18, 13.937], [5.874, 1.612, 15.255], [4.653, 4.762, 6.862], [9.652, 3.538, 6.137], [9.17, 8.997, 20.086], [0.87, 6.794, 10.599], [3.261, 10.345, 7.994], [5.876, 2.668, 9.859], [9.225, 8.797, 18.41], [2.019, 7.754, 9.89], [1.956, 9.384, 9.9], [4.218, 5.009, 15.107], [9.175, 4.836, 8.759], [6.327, 1.685, 5.362], [5.993, 0.391, 6.29], [7.352, 9.88, 10.373], [1.682, 10.301, 15.055], [0.166, 2.249, 5.995], [3.303, 5.57, 6.437], [5.746, 4.54, 15.221], [5.41, 5.811, 7.828], [2.508, 6.942, 6.854], [8.372, 10.106, 12.861], [5.792, 2.595, 11.496], [7.883, 8.6, 9.51], [2.224, 7.022, 8.447], [3.272, 8.268, 6.362], [9.987, 6.098, 8.092], [8.67, 9.215, 6.653], [1.891, 0.118, 5.821], [8.499, 7.53, 10.544], [4.352, 3.371, 7.698], [6.373, 1.152, 12.02], [10.084, 5.055, 5.69], [0.534, 0.724, 6.524], [9.647, 4.432, 10.229], [1.067, 7.062, 6.143], [3.121, 0.259, 14.515], [6.699, 3.705, 12.243], [8.748, 9.251, 8.274], [8.274, 3.358, 5.281], [9.363, 3.619, 7.72], [5.638, 2.512, 8.287], [4.188, 2.689, 11.789], [7.031, 10.172, 11.912], [9.172, 8.047, 14.368], [1.95, 5.861, 11.449], [4.597, 10.316, 5.722], [0.81, 0.624, 8.154], [6.348, 6.304, 9.028], [2.65, 2.803, 11.26], [7.923, 6.992, 14.688], [2.168, 0.381, 9.044], [7.698, 5.417, 9.023], [5.941, 9.164, 12.611], [3.132, 7.084, 11.052], [0.293, 7.471, 20.429], [7.138, 6.107, 21.797], [7.314, 8.867, 21.996], [1.984, 0.785, 25.287], [1.935, 10.323, 21.561], [1.917, 6.201, 19.835], [3.733, 7.183, 25.718], [3.733, 9.99, 25.659], [7.232, 9.992, 25.667], [7.235, 1.934, 25.717], [3.734, 4.741, 25.664], [5.686, 1.1, 19.87], [9.275, 4.534, 13.174], [0.266, 6.067, 21.848], [8.974, 4.788, 23.711], [0.353, 10.098, 14.075], [8.983, 7.509, 23.903], [8.983, 0.787, 25.289], [5.482, 10.036, 23.705], [3.704, 8.923, 22.027], [6.96, 5.753, 17.889], [5.432, 10.339, 21.522], [1.912, 8.855, 20.11], [1.984, 6.035, 25.291], [0.962, 5.225, 15.958], [7.661, 8.34, 18.272], [8.973, 10.036, 23.705], [5.436, 6.462, 19.919], [7.232, 4.743, 25.672], [5.483, 4.787, 23.71], [5.485, 0.786, 25.29], [3.65, 0.685, 18.034], [5.37, 4.932, 21.533], [3.676, 6.155, 21.729], [3.734, 1.931, 25.717], [0.235, 3.372, 24.191], [0.222, 2.404, 20.169], [2.051, 4.866, 21.575], [1.981, 4.783, 23.708], [8.719, 3.824, 19.954], [3.736, 8.621, 24.188], [1.985, 2.257, 23.899], [5.484, 7.508, 23.905], [1.981, 10.032, 23.704], [3.741, 7.651, 20.347], [8.923, 5.021, 21.605], [0.232, 9.991, 25.656], [0.235, 7.183, 25.717], [5.476, 8.885, 20.144], [7.226, 0.912, 21.883], [0.234, 8.62, 24.187], [0.234, 0.937, 21.807], [7.234, 3.377, 24.194], [9.011, 10.372, 21.613], [7.235, 7.185, 25.719], [3.735, 3.372, 24.191], [0.17, 3.586, 21.898], [7.173, 2.377, 20.446], [0.236, 1.932, 25.716], [8.982, 6.038, 25.294], [5.486, 2.259, 23.905], [7.229, 3.608, 22.073], [7.168, 7.602, 20.408], [5.485, 6.036, 25.295], [8.984, 2.26, 23.903], [0.233, 4.742, 25.662], [1.517, 5.792, 13.0], [3.794, 2.043, 19.509], [3.73, 3.698, 22.134], [1.984, 7.506, 23.901], [2.104, 3.525, 20.039], [7.233, 8.626, 24.191], [0.742, 3.759, 14.059], [9.956, 10.083, 17.795], [3.662, 0.906, 21.392], [0.163, 3.199, 18.176], [0.229, 8.853, 22.056], [5.49, 7.471, 17.415], [9.75, 2.563, 14.861], [8.494, 10.447, 15.402], [8.772, 5.067, 17.837], [1.582, 2.572, 12.431], [2.004, 6.837, 15.043], [2.424, 4.419, 10.827], [10.355, 7.603, 18.302], [7.214, 6.535, 13.267], [3.61, 7.979, 18.307], [3.683, 5.929, 16.402], [3.185, 3.753, 14.934], [8.947, 6.439, 20.088], [5.457, 3.559, 20.07], [8.29, 5.474, 11.544], [7.591, 3.593, 14.713], [6.149, 10.1, 14.964], [9.704, 1.554, 16.826], [3.572, 3.236, 17.823], [5.203, 7.108, 12.334], [5.075, 9.422, 16.503], [8.09, 3.214, 16.8], [8.939, 1.287, 19.986], [3.758, 1.834, 16.084], [2.019, 9.77, 18.024], [8.437, 5.699, 15.517], [2.05, 4.674, 17.954], [1.819, 8.86, 15.855]]}, "structure_after_r2SCAN": {"cell_angstrom": [10.5, 10.5, 31.0], "elements": "O Si O O O O O O O O O O O Si Si Si O O Si Si O O O O Si Si O Si Si O Si O Si O O O O Si O Si Si O O O Si O O O O O Si O O O O O O O Si O Si O Si O O Si Si Si Si O O O Hf O O Hf Hf O O O O O O O O O O O O Hf O O O Hf O Hf O O O O O O Hf O Hf O O Hf Hf Hf O O Hf O O O Hf Hf O O O O Hf O Hf Hf O Hf O Hf O Hf O O Hf Hf O O O Hf O O O Hf Ce O O O O Ce O O Ce O Gd O O O O O O O O Ce Ce Ce Gd O Gd O O O Gd Gd O Gd O", "tags": "011001110001000011001101111100011001001110000010100101100001111000110011111211222221112122211112112122211122112122221122112121221122211222111212111111111111111111111111111111111", "positions_angstrom": [[9.02, 7.674, 6.162], [8.939, 9.824, 14.035], [5.851, 6.077, 10.544], [6.569, 7.898, 8.772], [5.704, 0.952, 7.814], [1.175, 1.178, 19.426], [6.359, 7.985, 15.172], [2.447, 1.663, 9.999], [7.184, 9.766, 6.224], [5.627, 4.313, 5.596], [6.888, 3.154, 7.481], [0.973, 1.161, 15.955], [9.786, 10.264, 6.122], [10.114, 6.482, 6.5], [3.222, 9.884, 6.442], [6.782, 3.162, 5.852], [3.614, 6.329, 13.767], [5.606, 1.816, 15.009], [4.653, 4.762, 6.862], [9.652, 3.538, 6.137], [8.728, 9.199, 19.778], [0.701, 6.886, 10.482], [3.261, 10.345, 7.994], [5.818, 2.707, 9.857], [8.785, 8.945, 18.117], [1.931, 7.785, 9.848], [1.916, 9.408, 9.882], [3.804, 5.169, 14.939], [9.175, 4.836, 8.759], [6.327, 1.685, 5.362], [5.993, 0.391, 6.29], [7.169, 10.015, 10.21], [1.314, 10.516, 14.794], [0.166, 2.249, 5.995], [3.303, 5.57, 6.437], [5.336, 4.733, 15.061], [5.41, 5.811, 7.828], [2.508, 6.942, 6.854], [8.089, 10.131, 12.678], [5.608, 2.678, 11.476], [7.816, 8.691, 9.493], [2.224, 7.022, 8.447], [3.272, 8.268, 6.362], [9.987, 6.098, 8.092], [8.67, 9.215, 6.653], [1.891, 0.118, 5.821], [8.402, 7.675, 10.594], [4.352, 3.371, 7.698], [6.106, 1.207, 11.997], [10.084, 5.055, 5.69], [0.534, 0.724, 6.524], [9.632, 4.481, 10.25], [1.067, 7.062, 6.143], [2.742, 0.469, 14.232], [6.513, 3.77, 12.245], [8.748, 9.251, 8.274], [8.274, 3.358, 5.281], [9.363, 3.619, 7.72], [5.638, 2.512, 8.287], [4.012, 2.842, 11.736], [6.764, 10.244, 11.74], [8.894, 8.179, 14.304], [1.708, 5.86, 11.32], [4.597, 10.316, 5.722], [0.81, 0.624, 8.154], [6.348, 6.304, 9.028], [2.472, 2.859, 11.192], [7.615, 7.144, 14.568], [2.168, 0.381, 9.044], [7.698, 5.417, 9.023], [5.665, 9.22, 12.377], [2.956, 7.056, 11.018], [-0.168, 7.684, 20.17], [6.654, 6.335, 21.515], [6.847, 9.102, 21.676], [1.502, 1.035, 24.964], [1.466, 10.538, 21.264], [1.451, 6.414, 19.586], [3.251, 7.433, 25.396], [3.251, 10.24, 25.337], [6.75, 10.242, 25.344], [6.753, 2.184, 25.395], [3.252, 4.991, 25.342], [5.237, 1.31, 19.584], [9.029, 4.672, 13.164], [-0.214, 6.292, 21.563], [8.492, 5.038, 23.388], [-0.022, 10.3, 13.834], [8.5, 7.759, 23.581], [8.501, 1.037, 24.967], [5.0, 10.286, 23.383], [3.239, 9.154, 21.719], [6.487, 6.022, 17.699], [4.981, 10.548, 21.212], [1.452, 9.042, 19.847], [1.502, 6.285, 24.969], [0.539, 5.308, 15.681], [7.209, 8.554, 17.959], [8.49, 10.286, 23.383], [4.954, 6.671, 19.664], [6.749, 4.993, 25.35], [5.0, 5.037, 23.388], [5.003, 1.036, 24.968], [3.245, 0.888, 17.819], [4.896, 5.152, 21.245], [3.203, 6.379, 21.452], [3.251, 2.181, 25.394], [-0.248, 3.622, 23.869], [-0.208, 2.613, 19.935], [1.588, 5.098, 21.296], [1.499, 5.033, 23.386], [8.233, 4.057, 19.684], [3.253, 8.871, 23.866], [1.502, 2.507, 23.577], [5.002, 7.758, 23.583], [1.499, 10.282, 23.382], [3.275, 7.86, 20.086], [8.441, 5.25, 21.332], [-0.251, 10.241, 25.334], [-0.248, 7.433, 25.394], [5.017, 9.082, 19.84], [6.777, 1.133, 21.558], [-0.248, 8.87, 23.865], [-0.242, 1.16, 21.511], [6.752, 3.627, 23.872], [8.548, 10.591, 21.299], [6.753, 7.435, 25.397], [3.252, 3.622, 23.868], [-0.312, 3.822, 21.61], [6.712, 2.59, 20.155], [-0.247, 2.182, 25.394], [8.5, 6.288, 24.972], [5.004, 2.509, 23.583], [6.755, 3.837, 21.764], [6.688, 7.798, 20.144], [5.002, 6.286, 24.973], [8.502, 2.51, 23.581], [-0.25, 4.992, 25.34], [1.158, 5.777, 12.828], [3.364, 2.269, 19.272], [3.262, 3.929, 21.818], [1.501, 7.756, 23.579], [1.651, 3.711, 19.799], [6.751, 8.876, 23.869], [0.426, 3.776, 13.968], [9.585, 10.184, 17.495], [3.199, 1.104, 21.086], [-0.281, 3.457, 17.961], [-0.254, 9.088, 21.745], [5.063, 7.659, 17.173], [9.251, 2.67, 14.716], [8.094, 10.588, 15.194], [8.329, 5.251, 17.685], [1.364, 2.639, 12.327], [1.55, 6.997, 14.791], [2.217, 4.445, 10.687], [9.868, 7.699, 18.03], [7.023, 6.596, 13.14], [3.161, 8.145, 18.036], [3.225, 6.091, 16.203], [2.793, 3.904, 14.721], [8.464, 6.661, 19.839], [4.997, 3.762, 19.799], [8.217, 5.59, 11.499], [7.206, 3.715, 14.575], [5.838, 10.276, 14.701], [9.278, 1.743, 16.73], [3.17, 3.433, 17.586], [4.997, 7.13, 12.254], [4.68, 9.638, 16.192], [7.629, 3.383, 16.696], [8.495, 1.512, 19.645], [3.454, 1.983, 15.865], [1.602, 9.96, 17.76], [8.062, 5.87, 15.446], [1.636, 4.888, 17.74], [1.433, 9.066, 15.577]]}, "run_times": ["melt and quench of 2 cells with the learned potential PET-MAD, 64 runs (177 atoms): 2,506 to 5,642 s each on 4 vCPUs (AMD EPYC, Intel Xeon).", "r²SCAN relaxation in VASP, 128 runs (177 atoms): 2,319 to 20,330 s each on 16 vCPUs (AMD EPYC, Intel Xeon).", "HSE06 single point in VASP, 4 runs (177 atoms): 1,984 to 5,320 s each on 16 vCPUs (AMD EPYC)."]}